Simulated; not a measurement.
{"title": "Co-reactant's ligand exchange, on α-cristobalite SiO₂(101) with 4.9 single silanols per nm²: first Hf(MeCp)₂Me(OMe) binds at O–H and loses Me as CH₄; and in this step H₂O replaces the grafted group's OMe with OH, releasing MeOH", "sort": "co-reactant's ligand exchange", "process": "Steps of this sort occur in a co-reactant's half-cycle of atomic layer deposition. These molecules and this surface are one of many combinations that were calculated for comparison, and need not be a working process.", "equation": "O–Hf(MeCp)₂(OMe)* + H₂O → O–Hf(MeCp)₂(OH)* + MeOH", "notation": "A star marks what is bound to the surface. The atoms before a grafted atom count the surface's hydrogens that its ligands have taken, and it may be bonded to more. MeCp is methylcyclopentadienyl, Me is methyl and OMe is methoxo.", "surface": "α-cristobalite SiO₂(101) with 4.9 single silanols per nm², carrying the product of O–H* + Hf(MeCp)₂Me(OMe) → O–Hf(MeCp)₂(OMe)* + CH₄. Its Hf atom is bonded to one O of the face's own", "molecules": ["Hf(MeCp)₂Me(OMe), methoxo(methyl)bis(methylcyclopentadienyl)hafnium", "H₂O, water", "MeOH, methanol"], "series": [{"series": "on several surfaces: first Hf(MeCp)₂Me(OMe) binds at X–H and loses Me as CH₄; and in this step H₂O replaces the grafted group's OMe with OH, releasing MeOH", "what_changes": "the surface", "here": "α-cristobalite SiO₂(101) with 4.9 single silanols per nm²"}, {"series": "on α-cristobalite SiO₂(101) with 4.9 single silanols per nm²: first M(MeCp)₂Me(OMe) binds at O–H and loses Me as CH₄; and in this step H₂O replaces the grafted group's OMe with OH, releasing MeOH", "what_changes": "the central atom M", "here": "Hf"}, {"series": "on α-cristobalite SiO₂(101) with 4.9 single silanols per nm²: first Hf(MeCp)₂Me(OMe) binds at O–H and loses Me as CH₄; and in this step H₂O replaces the grafted group's L with OH, releasing HL", "what_changes": "which ligand L reacts", "here": "OMe"}, {"series": "on α-cristobalite SiO₂(101) with 4.9 single silanols per nm²: first Hf(MeCp)₂Me(OMe) binds at O–H and loses Me as CH₄; and in this step HY replaces the grafted group's OMe with Y, releasing MeOH", "what_changes": "the molecule HY", "here": "H₂O"}, {"series": "on α-cristobalite SiO₂(101) with 4.9 single silanols per nm²: first Hf(MeCp)₂Me(OMe) binds at O–H and loses Me as CH₄; and in this step H₂O replaces the grafted group's OMe with OH, releasing MeOH, with or without a helper, whose own adsorption counts in energies from the gas", "what_changes": "the helping molecule", "here": "none"}], "method": {"slab": "The slab was cut from the bulk crystal, with two sheets of tetrahedra. Its lowest layers are held at the bulk's places, and their cut bonds are capped with H. Its top was annealed with the learned potential PET-MAD-S 1.6, and r²SCAN+rVV10 then chose among several forms. The cell has r²SCAN+rVV10's own lattice constants. For this record DFT relaxed all but the 40 held atoms of the slab's 143 (HfSi₃₂C₁₃H₃₂O₆₅), in a periodic cell of 12.86 by 12.86 Å at 99° (1.63 nm²) that is 27.5 Å high.", "dft": "Plane-wave PAW DFT in our DFT code, with a cutoff of 540 eV (around which the plane waves fade out), the Γ point alone, Gaussian smearing of 0.01 eV and a dipole correction. Each gas is one molecule in a box, at the same cutoff. Structures were converged on r²SCAN+rVV10's own forces, to 0.03 eV/Å unless a doubt says otherwise, by our optimiser, in which a learned potential only chooses the next point. Each energy is then a single point with a search for lower electronic states, magnetic ones included. The values in HSE06-D3(BJ), rev-vdW-DF2, RPBE and ωB97M-V are such single points on r²SCAN+rVV10's structures, and not those methods' own minima or saddles. RPBE has no dispersion term, so can put a state that dispersion binds, as it does a large adsorbed molecule, far too high.", "search": "Paths were searched with the potential PET-MAD (PET-MAD-S 1.6, learned from r²SCAN without spin), with D3(BJ) added. From 3 choices of reacting atoms it relaxed 244 poses with the bonds half made, tried to climb from 33 of them to saddles, and drove the bonds from 20 other starts, and found 47 paths, repeats included. The choices were of these sorts: at the grafted Hf, with the molecule's hydrogen going straight to the OMe; at the grafted Hf, with the molecule's proton passed on by an OH bonded to one Si. A second learned potential made 157 further searches for saddles and relaxed 200 poses of the adsorbed gas. 8 of the lowest paths were then tried in DFT. The record gives one that runs downhill from the gas if there is one, and otherwise the lowest, preferring those without side reactions. Each saddle has a negative curvature in DFT, and was followed down on both sides. A lower path, or another reaction altogether, may exist. Any barrier between the gas and the path's start wasn't searched for in DFT.", "zero_point_terms": "They are harmonic, from the vibrations of 12 atoms at and around the reacting bonds, with all the others held. Each is for r²SCAN+rVV10's own states, and needn't suit a method whose value is between others.", "warnings": "The optimiser's points go through the program's interface for dynamics, which can warn of a trajectory's energy whenever the search jumps to an unrelated structure. A real change of electronic state at a given structure shows against its single point, and is then listed as a doubt."}, "known_errors": ["This sort of step missed our check against measurements. Against 4 measured apparent activation energies, of silanes with silica's OH and of water with Al–CH₃, with zero-point terms added, r²SCAN+rVV10 was off by 0.27 eV on average (31% of their mean size), and too low in 2. On the same structures the error was 0.26 eV (30%) in HSE06-D3(BJ), 0.28 eV (33%) in rev-vdW-DF2, 0.48 eV (56%) in RPBE. Of 5 differences over 0.3 eV between those cases, r²SCAN+rVV10 had the right sign in 3, and was off by 0.45 eV (55%) on average. One reference was measured in supercritical CO₂, and one is our slope through two measured rates. No barrier of a metal precursor, or on a nitride, was checked. As a rough test of energies, one molecule's ligand exchanges in r²SCAN+rVV10 released this share of a whole cycle's measured heat, which includes the film's condensation: 72% for Al₂O₃.", "In 97 random steps of this kind, searched with one potential, a second search with twice the tries found a path more than 0.1 eV lower, or one with no barrier, in 16, where barriers averaged 0.9 eV. Three slower ones hadn't ended, and neither search can find a mechanism that wasn't among its routes.", "On our structures, mostly of non-metals, VASP's single points repeated 133 of r²SCAN+rVV10's barriers to 0.008 eV on average (1% of their mean size), and 159 reaction energies to 0.012 eV (1%). A finer k-mesh moved such values by under 0.01 eV on average (under 1%), and by 0.17 eV at most.", "Energies are electronic ones, extrapolated to no smearing, with no zero-point, thermal or entropy terms and no spin–orbit coupling. They hold for this slab and coverage, and the slab's size wasn't varied for this case."], "doubts": ["Some of these results are doubtful; see the notes after them."], "reacting_bonds": {"site_and_mechanism": "at the grafted Hf, with the molecule's proton passed on by an OH bonded to one Si", "bonds_to_form": ["Hf112–O144", "H145–O98", "H102–O140"], "bonds_to_break": ["O144–H145", "O98–H102"], "bonds_free_to_break_or_stay": ["Hf112–O140"]}, "outcome": "One saddle was found on the path.", "values": [{"quantity": "barrier", "definition": "The energy of the saddle less that of the adsorbed complex. The path itself starts 0.41 eV above the latter, and no barrier between those two was calculated.", "eV": {"r²SCAN+rVV10": 1.34, "HSE06-D3(BJ)": 1.48, "rev-vdW-DF2": 1.34, "RPBE": 1.65, "ωB97M-V": 1.45}, "agreement": "The slab's 4 methods with dispersion span 0.14 eV, or 10% of r²SCAN+rVV10's value.", "zero_point_term_to_add_eV": {"r²SCAN+rVV10": -0.08}}, {"quantity": "saddle's energy from the gas", "definition": "The energy of the saddle less that of the reactants apart. It's negative where the saddle lies below the gas's level.", "eV": {"r²SCAN+rVV10": 0.58, "HSE06-D3(BJ)": 0.73, "rev-vdW-DF2": 0.64, "RPBE": 1.28, "ωB97M-V": 0.77}, "agreement": "The slab's 4 methods with dispersion agree on the sign, and span 0.19 eV, or 33% of r²SCAN+rVV10's value. RPBE, without dispersion, has the same sign as r²SCAN+rVV10.", "zero_point_term_to_add_eV": {"r²SCAN+rVV10": 0.04}}, {"quantity": "reverse barrier", "definition": "The energy of the saddle less that of the path's end.", "eV": {"r²SCAN+rVV10": 0.72, "HSE06-D3(BJ)": 0.77, "rev-vdW-DF2": 0.69, "RPBE": 0.94, "ωB97M-V": 0.86}, "agreement": "The slab's 4 methods with dispersion span 0.17 eV, or 24% of r²SCAN+rVV10's value.", "zero_point_term_to_add_eV": {"r²SCAN+rVV10": -0.09}}, {"quantity": "adsorption energy", "definition": "The energy of the adsorbed complex less that of the reactants apart. It's negative where the gas binds, before it reacts. Only places near the reacting sites were searched.", "eV": {"r²SCAN+rVV10": -0.76, "HSE06-D3(BJ)": -0.75, "rev-vdW-DF2": -0.7, "RPBE": -0.36, "ωB97M-V": -0.68}, "agreement": "The slab's 4 methods with dispersion agree on the sign, and span 0.08 eV, or 11% of r²SCAN+rVV10's value. RPBE, without dispersion, has the same sign as r²SCAN+rVV10.", "zero_point_term_to_add_eV": {"r²SCAN+rVV10": 0.12}}, {"quantity": "reaction energy", "definition": "The energy of the products apart less that of the reactants apart. It's negative where the step releases energy. The surface after was relaxed from this path's end, and may not be in its lowest form.", "eV": {"r²SCAN+rVV10": 0.05, "HSE06-D3(BJ)": 0.05, "rev-vdW-DF2": 0.06, "RPBE": -0.14, "ωB97M-V": 0.11}, "agreement": "The slab's 4 methods with dispersion agree on the sign, and span 0.06 eV. RPBE, without dispersion, has the opposite sign to r²SCAN+rVV10.", "zero_point_term_to_add_eV": {"r²SCAN+rVV10": 0.06}}, {"quantity": "reaction energy to the lowest product found", "definition": "The same equation's energy, to the lowest product of a separate search over sites and conformers, which a learned potential proposed and DFT relaxed. No path to that product was calculated. This case's series take this value. Its route or site, before it relaxed: at the grafted Hf, with the molecule's hydrogen going straight to the OMe. In it O144 is bonded to H146 and Hf112.", "eV": {"r²SCAN+rVV10": -0.07, "HSE06-D3(BJ)": -0.09, "rev-vdW-DF2": -0.07, "RPBE": -0.41, "ωB97M-V": -0.03}, "agreement": "The slab's 4 methods with dispersion agree on the sign, and span 0.06 eV. RPBE, without dispersion, has the same sign as r²SCAN+rVV10."}, {"quantity": "reaction energy before anything leaves", "definition": "The energy of the path's end less that of the reactants apart.", "eV": {"r²SCAN+rVV10": -0.13, "HSE06-D3(BJ)": -0.03, "rev-vdW-DF2": -0.05, "RPBE": 0.34, "ωB97M-V": -0.09}, "agreement": "The slab's 4 methods with dispersion agree on the sign, and span 0.10 eV, or 77% of r²SCAN+rVV10's value. RPBE, without dispersion, has the opposite sign to r²SCAN+rVV10.", "zero_point_term_to_add_eV": {"r²SCAN+rVV10": 0.13}}, {"quantity": "desorption energy of what leaves", "definition": "The energy of the products apart less that of the path's end. It includes the surface's relaxation afterwards, and no barrier to it was searched for.", "eV": {"r²SCAN+rVV10": 0.19, "HSE06-D3(BJ)": 0.08, "rev-vdW-DF2": 0.11, "RPBE": -0.48, "ωB97M-V": 0.19}, "agreement": "The slab's 4 methods with dispersion agree on the sign, and span 0.11 eV, or 58% of r²SCAN+rVV10's value. RPBE, without dispersion, has the opposite sign to r²SCAN+rVV10.", "zero_point_term_to_add_eV": {"r²SCAN+rVV10": -0.07}}], "rate_constants": {"about": "log₁₀ of rates in s⁻¹ over one saddle at one site, by harmonic transition-state theory. Each takes its method's energies, and r²SCAN+rVV10's quantum vibrations of the atoms that the zero-point terms cover, with those under 50 cm⁻¹ raised to that. The spread is that of the methods with dispersion. It isn't the whole error, since tunnelling, other paths, anharmonic motion and the other atoms' entropy are left out. None is given where a barrier is too low for the theory, or from a molecule that the method binds by under 3kT. They haven't been checked against measurements, and aren't rates of growth or etching.", "tables": [{"of": "From the gas over the saddle. It's for a free site and an ideal gas at 1 Torr, and holds while adsorbed molecules mostly desorb again. None is given where they would mostly fill the site.", "rates": [{"celsius": 100, "log10_per_second": {"r²SCAN+rVV10": -6.6, "HSE06-D3(BJ)": -8.6, "rev-vdW-DF2": -7.4, "RPBE": -16.1, "ωB97M-V": -9.1}, "spread_in_decades": 2.5}, {"celsius": 200, "log10_per_second": {"r²SCAN+rVV10": -5.0, "HSE06-D3(BJ)": -6.6, "rev-vdW-DF2": -5.6, "RPBE": -12.4, "ωB97M-V": -7.0}, "spread_in_decades": 2.0}, {"celsius": 300, "log10_per_second": {"r²SCAN+rVV10": -3.9, "HSE06-D3(BJ)": -5.2, "rev-vdW-DF2": -4.5, "RPBE": -10.1, "ωB97M-V": -5.6}, "spread_in_decades": 1.7}, {"celsius": 400, "log10_per_second": {"r²SCAN+rVV10": -3.2, "HSE06-D3(BJ)": -4.3, "rev-vdW-DF2": -3.6, "RPBE": -8.4, "ωB97M-V": -4.6}, "spread_in_decades": 1.4}]}, {"of": "From the adsorbed complex over the saddle. The molecule can desorb instead, so this doesn't rank gases by how readily they react.", "rates": [{"celsius": 100, "log10_per_second": {"r²SCAN+rVV10": -5.0, "HSE06-D3(BJ)": -6.9, "rev-vdW-DF2": -5.0, "RPBE": -9.1, "ωB97M-V": -6.5}, "spread_in_decades": 1.9}, {"celsius": 200, "log10_per_second": {"r²SCAN+rVV10": -1.5, "HSE06-D3(BJ)": -3.0, "rev-vdW-DF2": -1.5, "RPBE": -4.7, "ωB97M-V": -2.7}, "spread_in_decades": 1.5}, {"celsius": 300, "log10_per_second": {"r²SCAN+rVV10": 0.8, "HSE06-D3(BJ)": -0.4, "rev-vdW-DF2": 0.8, "RPBE": -1.9, "ωB97M-V": -0.2}, "spread_in_decades": 1.2}, {"celsius": 400, "log10_per_second": {"r²SCAN+rVV10": 2.4, "HSE06-D3(BJ)": 1.4, "rev-vdW-DF2": 2.4, "RPBE": 0.1, "ωB97M-V": 1.6}, "spread_in_decades": 1.0}]}, {"of": "Backwards from the path's end over the saddle. The molecule can desorb instead, so this doesn't rank gases by how readily they react.", "rates": [{"celsius": 100, "log10_per_second": {"r²SCAN+rVV10": 3.5, "HSE06-D3(BJ)": null, "rev-vdW-DF2": null, "RPBE": null, "ωB97M-V": 1.6}}, {"celsius": 200, "log10_per_second": {"r²SCAN+rVV10": null, "HSE06-D3(BJ)": null, "rev-vdW-DF2": null, "RPBE": null, "ωB97M-V": 3.7}}]}]}, "states": {"about": "All of these are r²SCAN+rVV10's, unless a key names another method. An atom's number is its place in the cell, and a bonded neighbour is any atom within about 1.3 times the sum of the covalent radii, which at a saddle can be a mere contact. Energies count from the surface before the step, with any arriving gas far away. An imaginary wavenumber is from DFT's curvature along a direction that the optimiser's model gave, so its size is a lower limit. Stiff vibrations are the harmonic ones above 1300 cm⁻¹, of the atoms around the reacting bonds alone. A slab's gap and edges are those of the whole thin slab at its k-points, surface states and underside included, so they aren't the material's own. Where a molecule has no bound empty level, its LUMO is a state of its box. The dipole is the whole cell's, and is positive where its positive end is on top.", "in_order": [{"state": "the surface before the step", "is": "a minimum", "lengths_Å": {"H102–O140": 1.89, "O98–H102": 0.97, "Hf112–O140": 2.03}, "stiff_vibrations_per_cm": [1479, 1492, 1497, 2981, 3051, 3069, 3558], "bonded_neighbours_Å": {"O98": "H102 0.97, Si74 1.61", "H102": "O98 0.97", "Hf112": "O105 1.99, O140 2.03, 10 C at 2.49 to 2.60", "O140": "C139 1.42, Hf112 2.03"}, "bader_charges_e": {"O98": -1.49, "H102": 0.64, "Hf112": 2.39, "O140": -1.24}, "gap_eV": {"r²SCAN+rVV10": 4.05, "HSE06-D3(BJ)": 4.87}, "band_edges_from_the_vacuum_eV": {"r²SCAN+rVV10": {"highest_filled": -5.4, "lowest_empty": -1.35}, "HSE06-D3(BJ)": {"highest_filled": -5.83, "lowest_empty": -0.96}}, "dipole_e_Å": 0.65}, {"state": "the arriving gas", "is": "a molecule of H₂O", "lengths_Å": {"O144–H145": 0.96}, "stiff_vibrations_per_cm": [1642, 3811, 3913], "bonded_neighbours_Å": {"O144": "H145 0.96, H146 0.96", "H145": "O144 0.96"}, "bader_charges_e": {"O144": -1.13, "H145": 0.57}, "homo_lumo_gap_eV": {"r²SCAN+rVV10": 7.22, "HSE06-D3(BJ)": 7.97}}, {"state": "the adsorbed complex", "is": "a minimum off the path, the lowest that was found with the gas whole, which may lie at another site", "energy_eV": -0.76, "lengths_Å": {"O144–H145": 0.97, "O144–H110": 1.65, "H146–O99": 1.79}, "bonded_neighbours_Å": {"O99": "H103 0.97, Si75 1.64", "H110": "O107 0.99", "O144": "H145 0.97, H146 0.97", "H145": "O144 0.97", "H146": "O144 0.97"}, "bader_charges_e": {"O99": -1.45, "H110": 0.66, "O144": -1.22, "H145": 0.6, "H146": 0.62, "sum over the atoms from the gas": 0.01}, "gap_eV": {"r²SCAN+rVV10": 4.14, "HSE06-D3(BJ)": 4.96}, "dipole_e_Å": 0.67}, {"state": "the path's start", "is": "a minimum", "energy_eV": -0.35, "lengths_Å": {"Hf112–O144": 4.0, "H145–O98": 1.76, "H102–O140": 4.44, "O144–H145": 0.97, "O98–H102": 0.96, "Hf112–O140": 1.99}}, {"state": "the saddle", "is": "a saddle", "energy_eV": 0.58, "lengths_Å": {"Hf112–O144": 2.49, "H145–O98": 1.52, "H102–O140": 1.19, "O144–H145": 1.01, "O98–H102": 1.22, "Hf112–O140": 2.17}, "angles_deg": {"H145–O144–Hf112": 105, "O140–Hf112–O144": 64, "O144–H145–O98": 163, "H102–O98–H145": 74, "O98–H102–O140": 165, "Hf112–O140–H102": 113}, "imaginary_wavenumber_per_cm": 407, "bonded_neighbours_Å": {"O98": "H102 1.22, Si74 1.59", "H102": "O140 1.19, O98 1.22", "Hf112": "O105 2.02, O140 2.17, O144 2.49, 10 C at 2.47 to 2.67", "O140": "H102 1.19, C139 1.42, Hf112 2.17", "O144": "H146 0.97, H145 1.01, Hf112 2.49", "H145": "O144 1.01"}, "bader_charges_e": {"O98": -1.55, "H102": 0.66, "Hf112": 2.42, "O140": -1.24, "O144": -1.27, "H145": 0.64}, "gap_eV": {"r²SCAN+rVV10": 4.03, "HSE06-D3(BJ)": 4.82}, "dipole_e_Å": 0.68}, {"state": "the path's end", "is": "a minimum", "energy_eV": -0.13, "lengths_Å": {"Hf112–O144": 2.12, "H145–O98": 0.98, "H102–O140": 0.96, "O144–H145": 1.71, "O98–H102": 3.78, "Hf112–O140": 2.47}, "bonded_neighbours_Å": {"O98": "H145 0.98, Si74 1.60", "H102": "O140 0.96", "Hf112": "O105 2.04, O144 2.12, O140 2.47, 10 C at 2.50 to 2.60", "O140": "H102 0.96, C139 1.42, Hf112 2.47", "O144": "H146 0.97, Hf112 2.12", "H145": "O98 0.98"}, "bader_charges_e": {"O98": -1.51, "H102": 0.61, "Hf112": 2.42, "O140": -1.18, "O144": -1.29, "H145": 0.65}, "gap_eV": {"r²SCAN+rVV10": 4.37, "HSE06-D3(BJ)": 5.15}, "dipole_e_Å": 0.9}, {"state": "the surface after the step", "is": "a minimum", "lengths_Å": {"Hf112–O144": 2.06, "H145–O98": 0.98, "O144–H145": 1.73}, "stiff_vibrations_per_cm": [3310, 3608], "bonded_neighbours_Å": {"O98": "H145 0.98, Si74 1.61", "Hf112": "O105 1.99, O144 2.06, 10 C at 2.48 to 2.56", "O144": "H146 0.97, Hf112 2.06", "H145": "O98 0.98"}, "bader_charges_e": {"O98": -1.51, "Hf112": 2.38, "O144": -1.26, "H145": 0.65}, "gap_eV": {"r²SCAN+rVV10": 4.19, "HSE06-D3(BJ)": 5.04}, "band_edges_from_the_vacuum_eV": {"r²SCAN+rVV10": {"highest_filled": -5.76, "lowest_empty": -1.57}, "HSE06-D3(BJ)": {"highest_filled": -6.19, "lowest_empty": -1.15}}, "dipole_e_Å": 0.6}, {"state": "the leaving gas", "is": "a molecule of CH₄O", "lengths_Å": {"H102–O140": 0.96}, "stiff_vibrations_per_cm": [1376, 1475, 1495, 1508, 2989, 3037, 3113, 3832], "bonded_neighbours_Å": {"H102": "O140 0.96", "O140": "H102 0.96, C139 1.42"}, "bader_charges_e": {"H102": 0.56, "O140": -1.11}, "homo_lumo_gap_eV": {"r²SCAN+rVV10": 6.43, "HSE06-D3(BJ)": 7.07}}]}, "structures": {"about": "Positions in Å of the reacting groups and the atoms that hold them, with the vacuum along +z. The slab is periodic in its plane, so two bonded atoms may be printed a cell apart. The minima and saddles are r²SCAN+rVV10's.", "the path's start": "Si74 1.24 10.49 12.37; O98 1.22 10.95 13.94; H102 0.99 10.27 14.57; Hf112 5.63 12.36 16.32; C139 3.20 12.54 18.40; O140 3.83 12.51 17.15; H141 2.19 12.95 18.30; H142 3.76 13.15 19.12; H143 3.11 11.53 18.82; O144 1.75 13.05 15.60; H145 1.67 12.30 14.98; H146 2.60 12.91 16.08", "the saddle": "Si74 1.22 10.57 12.55; O98 1.17 11.06 14.07; H102 1.57 11.04 15.22; Hf112 4.08 11.95 16.21; C139 1.10 10.98 17.32; O140 2.01 11.31 16.29; H141 0.08 11.24 17.00; H142 1.33 11.55 18.22; H143 1.13 9.92 17.56; O144 2.51 13.10 14.65; H145 1.92 12.36 14.27; H146 3.09 13.35 13.92", "the path's end": "Si74 1.17 10.56 12.42; O98 1.04 11.09 13.93; H102 1.74 13.56 16.70; Hf112 4.28 12.38 16.17; C139 1.85 13.60 18.70; O140 2.37 13.36 17.40; H141 1.32 14.56 18.72; H142 2.69 13.66 19.38; H143 1.18 12.80 19.01; O144 2.63 12.98 14.99; H145 1.65 11.73 14.35; H146 3.02 13.11 14.11"}, "notes_on_the_results": {"doubts": ["The path's start lies 0.41 eV above the adsorbed complex. No path up to it was converged, so a higher saddle may lie there. Or a much easier way may start from that complex."]}, "run_times": ["search for the lowest product with the learned potential PET-MAD and D3(BJ), 2 runs (146 to 148 atoms): 592 to 984 s each on 16 vCPUs (AMD EPYC, Intel Xeon).", "first guesses at the step's saddles with the learned potential PET-MAD and D3(BJ), 2 runs (146 to 148 atoms): 516 to 644 s each on 16 vCPUs (AMD EPYC, Intel Xeon).", "relaxations with a learned potential, and not DFT, 3 runs (140 to 146 atoms): 22 to 44 s each on one shared H100.", "checks of the proposed structures with the learned potential PET-MAD and D3(BJ), 3 runs (146 to 148 atoms): 125 to 637 s each on 8 vCPUs (AMD EPYC).", "r²SCAN+rVV10 relaxation in our DFT code, with the learned potential PET-MAD choosing the steps, 16 runs (112 to 146 atoms): 32 to 306 s each on 16 vCPUs (AMD EPYC, Intel Xeon).", "r²SCAN+rVV10 single point in our DFT code, with a search for lower electronic states, 19 runs (112 to 146 atoms): 43 to 373 s each on 16 vCPUs (AMD EPYC, Intel Xeon).", "r²SCAN+rVV10 relaxation of a molecule in our DFT code, with the learned potential PET-MAD choosing the steps (36 atoms): 151 s on 16 vCPUs (AMD EPYC).", "r²SCAN+rVV10 single point of a molecule in our DFT code, with a search for lower electronic states (36 atoms): 60 s on 16 vCPUs (AMD EPYC).", "search for the step's paths with the learned potential PET-MAD and D3(BJ) (146 atoms): 5,638 s on 16 vCPUs (Intel Xeon).", "searches for saddles and their ends with a learned potential, and not DFT, 3 runs (146 atoms): 40 to 411 s each on one shared H100.", "turning groups about their bonds, with no energies: 3 s on 4 vCPUs (AMD EPYC).", "r²SCAN+rVV10 relaxation of a molecule in our DFT code, with the learned potential PET-MAD choosing the steps, 3 runs (3 to 6 atoms): 12 to 27 s each on 8 vCPUs (AMD EPYC).", "r²SCAN+rVV10 single point of a molecule in our DFT code, with a search for lower electronic states, 3 runs (3 to 6 atoms): 15 to 22 s each on 8 vCPUs (AMD EPYC).", "r²SCAN+rVV10 search for saddles and their ends in our DFT code, with the learned potential PET-MAD choosing the steps (146 atoms): 2,303 s on 16 vCPUs (AMD EPYC).", "rev-vdW-DF2 single point in our DFT code, with a search for lower electronic states, 2 runs (140 to 143 atoms): 46 to 66 s each on 16 vCPUs (AMD EPYC).", "RPBE single point in our DFT code, with a search for lower electronic states, 2 runs (140 to 143 atoms): 51 to 55 s each on 16 vCPUs (AMD EPYC).", "HSE06-D3(BJ) single point in our DFT code, with a search for lower electronic states, 2 runs (140 to 143 atoms): 16 s each on one H200.", "ωB97M-V single point in our DFT code, with a search for lower electronic states, 2 runs (140 to 143 atoms): 28 to 44 s each on one H200.", "rev-vdW-DF2 single point of a molecule in our DFT code, with a search for lower electronic states, 2 runs (3 to 6 atoms): 11 to 23 s each on 8 vCPUs (AMD EPYC, Intel Xeon).", "RPBE single point of a molecule in our DFT code, with a search for lower electronic states, 2 runs (3 to 6 atoms): 6 to 14 s each on 8 vCPUs (AMD EPYC, Intel Xeon).", "HSE06-D3(BJ) single point of a molecule in our DFT code, with a search for lower electronic states, 2 runs (3 to 6 atoms): 12 to 24 s each on 8 vCPUs (AMD EPYC, Intel Xeon).", "ωB97M-V single point of a molecule in our DFT code, with a search for lower electronic states, 2 runs (3 to 6 atoms): 34 to 50 s each on 8 vCPUs (AMD EPYC).", "rev-vdW-DF2 single points on 4 structures in our DFT code, with a search for lower electronic states (146 atoms): 326 s on 16 vCPUs (Intel Xeon).", "RPBE single points on 4 structures in our DFT code, with a search for lower electronic states (146 atoms): 177 s on 16 vCPUs (AMD EPYC).", "HSE06-D3(BJ) single points on 4 structures in our DFT code, with a search for lower electronic states (146 atoms): 57 s on one H100.", "ωB97M-V single points on 4 structures in our DFT code, with a search for lower electronic states (146 atoms): 120 s on one H100.", "r²SCAN+rVV10 force constants by finite differences in our DFT code, 5 runs (140 to 146 atoms): 495 to 1,433 s each on 16 vCPUs (AMD EPYC, Intel Xeon).", "r²SCAN+rVV10 force constants by finite differences in our DFT code, 2 runs (3 to 6 atoms): 35 to 142 s each on 8 vCPUs (AMD EPYC, Intel Xeon)."]}